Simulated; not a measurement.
{"formula": "Ba2Ru2As2N", "space_group": "C2/m", "property": "phonon-limited electrical resistivity", "method": {"name": "Harmonic phonons and their coupling to the electrons by linear response in r²SCAN, without spin–orbit coupling, and then the Boltzmann equation, whose result our own script scales to the converged plasma energy", "program": "dft", "known_error": "In our tests it gave 0.35 to 1.6 times the measured resistivities of 37 compounds, and typically 0.85 times."}, "notes": ["The mesh of phonons stands for a supercell 12 Å wide. The electrons' smearing of 0.4 eV, with which the phonons were calculated, can hide a weak charge-density wave. For the sums over the Fermi surface, the phonons and their coupling were interpolated onto a much denser mesh.", "The resistivity that is given without an axis is the inverse of the conductivity's mean over directions, the mean free path is a mean too, and the plasma energy a root mean square.", "In our tests on 20 superconductors, λ in r²SCAN was typically 1.5 times the value inferred from experiment."], "structure": {"cell": {"a": 11.68, "b": 4.117, "c": 7.616, "beta": 123.3}, "sites": [["Ba", "4i", 0.4401, 0, 0.6852], ["Ru", "4i", 0.1785, 0, 0.057], ["As", "4i", 0.1962, 0, 0.7532], ["N", "2a", 0, 0, 0]], "relaxed_in": "r²SCAN", "starting_structure": "a calculated one from the Alexandria database"}, "values": {"resistivity_300K_microohm_cm": 83, "principal_resistivity_300K_microohm_cm": [56, 69, 250], "directions_of_principal_resistivity": ["along b", "at 31° to a", "at 2° to c"], "resistivity_rise_300K_percent_per_K": 0.38, "resistivity_77K_microohm_cm": 11, "resistivity_of_8nm_wire_along_best_of_three_axes_300K_microohm_cm": 78, "current_weighted_mean_free_path_300K_nm": 4.1, "drude_lifetime_300K_fs": 9.9, "electronic_thermal_conductivity_by_wiedemann_franz_300K_W_per_m_K": 8.9, "plasma_energy_eV": 2.4, "principal_plasma_energy_eV": [1.4, 2.8, 2.9], "directions_of_principal_plasma_energy": ["at 3° to c", "at 30° to a", "along b"], "root_mean_square_fermi_speed_1e6_m_per_s": 0.33, "states_of_both_spins_at_fermi_level_per_eV_per_atom": 0.45, "electron_phonon_coupling_lambda": 0.47, "transport_electron_phonon_coupling": 0.46, "phonon_energy_below_which_half_of_the_transport_coupling_lies_meV": 16, "phonon_energy_below_which_half_of_the_resistivity_at_77K_lies_meV": 13}, "ground_state": {"method": "r²SCAN", "program": "dft", "energy_above_hull_meV_per_atom": 18, "magnetic_order": "none"}, "notes_on_the_results": {"notes": ["In μΩ cm, the resistivity is 1207 times the transport coupling, λ_tr, over the square of the plasma energy in eV, times 0.92 for how fully 300 K excites the phonons, and times 0.96 for the rest: the current favours the states that scatter least, and the bands change within kT of the Fermi level. The rise with temperature and the value at 77 K are by Ziman's formula, which at 77 K lay 10 to 80% above the full Boltzmann equation in our tests.", "The wire is a square one along b, the best of three directions at right angles, whose walls scatter every electron diffusely. Wires in other directions may differ: in our two tests on cubic metals, they gave up to 7% more in NiAl, and about twice as much in ReO₃.", "The mean free path isn't scaled to the converged plasma energy, and its convergence with the mesh for the Fermi surface wasn't checked. With an eighth of the points on the mesh for the Fermi surface, the resistivity comes out within 1%, and the wire's differs by under 1%. The full mesh's density of states is within 3% of the converged one. The phonons' own mesh wasn't refined. At q = (0, 0, 0.5), q = (0.5, 0.5, 0), q = (0.5, 0.5, 0.5), q = (0.5, 0.5, −0.5) and q = (1, 0, 0) in the reciprocal axes of the cell that is given, where a distortion would double the primitive cell, the phonons are merely interpolated, so an instability there could be missed."]}, "run_times": {"this_property": ["r²SCAN single point (7 atoms, 72 k-points): 11 s on 4 vCPUs (Intel Xeon).", "r²SCAN single point (7 atoms, 672 k-points): 14 s on 16 vCPUs (Intel Xeon).", "r²SCAN relaxation (7 atoms, 240 k-points, 5 steps): 15 s on 16 vCPUs (Intel Xeon).", "r²SCAN DFPT electron–phonon coupling with its ground state, Boltzmann resistivity and Eliashberg equations (7 atoms, 324 k-points, 12-point q-mesh, 6,144-point fine k- and q-mesh): 29 min on 60 vCPUs (Intel Xeon).", "Together these used 29 vCPU-hours."]}}